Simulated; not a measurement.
{"formula": "MgCdTe2", "space_group": "Amm2", "property": "second-order optical susceptibility", "method": {"name": "r²SCAN perturbation theory to third order, for the electrons at low frequency with the ions held, on the structure from r²SCAN+rVV10", "program": "The DFT code, with our own scripts for the figures over directions", "known_error": "In our tests on 17 crystals with gaps over 1.5 eV in r²SCAN, a main entry was typically 15% from the one measured with infrared light and at worst 3 times it, in NaNO₂, and small entries were far rougher."}, "notes": ["The response has local fields but no excitons, and keeps r²SCAN's own gap, which is about 1.9 eV on its k-mesh, though a mesh can miss the band edges.", "d is half of χ⁽²⁾, in Voigt's notation with x, y and z along a, b and c. Symmetry, and Kleinman's at low frequency, gives the entries that aren't listed, and all change sign in the inverted crystal.", "A powder's d is Kurtz and Perry's root mean square over orientations, which ignores phase matching. The largest d is a size, without its sign.", "A direction in square brackets is a lattice vector's.", "The values leave out spin–orbit coupling.", "The remaining notes are on the crystal's structure and ground state.", "The gap in r²SCAN+rVV10 is typically 20 to 30% too narrow, by our tests.", "With spin–orbit coupling a gap in r²SCAN+rVV10 is usually too narrow, so it needn't be nearer the real one than the gap without."], "caution": "The crystal's structure or ground state is in some doubt; see the notes after the results.", "values": {"powder_d_pm_per_V": 16.2, "largest_d_with_pump_and_harmonic_polarised_alike_pm_per_V": 22.8, "light_polarised_for_that_d": "along [021]", "d_pm_per_V": {"d32": -19.4, "d31": 18.9, "d33": -2.15}, "refractive_indices_for_light_polarised": {"along a": 2.502, "along b": 2.442, "along c": 2.362}, "miller_ratio_pm_per_V": 0.135}, "structure": {"cell": {"a": 4.646, "b": 9.172, "c": 12.755}, "sites": [["Mg", "2a", 0, 0, 0], ["Mg", "2a", 0, 0, 0.2619], ["Cd", "4e", 0.5, 0.246, 0.5106], ["Te", "2b", 0.5, 0, 0.3804], ["Te", "2b", 0.5, 0, 0.8739], ["Te", "4d", 0, 0.2512, 0.1382]], "relaxed_in": "r²SCAN+rVV10", "starting_structure": "a calculated one from the Alexandria database"}, "ground_state": {"method": "r²SCAN+rVV10", "program": "dft", "energy_above_hull_meV_per_atom": 71, "magnetic_order": "none"}, "notes_on_the_results": {"notes": ["Miller's ratio is the powder's d over the cube of the mean linear susceptibility. The run bounds its own numerical error at 0.01 pm/V in an entry of d.", "The remaining notes are on the crystal's structure and ground state.", "Another structure of this formula, one from the Materials Project in space group R3m, lies 68 meV per atom below the crystal."]}, "run_times": {"this_property": ["r²SCAN DFPT Raman tensors and χ⁽²⁾ with their ground state (8 atoms, 45 k-points, 324-point k-mesh for the density and further k-points of its own for the field's response): 5.3 min on 16 vCPUs (AMD EPYC)."]}}